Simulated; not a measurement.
{"formula": "BaPd(IO3)4", "space_group": "P1", "property": "the paramagnet's gap, local moments and mass enhancement, from its d electrons' repulsion", "method": {"name": "DFT+DMFT, starting from the crystal as relaxed in r²SCAN", "program": "w2dynamics 1.1.5; Quantum ESPRESSO 7.5; TRIQS 4.0.2", "settings": {"double_counting": "following", "kelvin": 600, "anion_u": true}, "run_in": "r²SCAN+DMFT at 600 K", "by_quantity": ["band gap: r²SCAN+DMFT at 600 K, paramagnetic"], "in_general": "Dynamical mean-field theory solves open d shells' density–density repulsion by quantum Monte Carlo, without magnetic order, spin–orbit coupling or correlations between atoms. It starts from DFT, with a fixed U lowering anions' p levels. U is from linear response (±0.5 eV), and J 70% of the atom's. Gaps are mostly within 1 eV of measurement (Fe₂O₃'s is nearly doubled), γ within about threefold. Some Mott insulators stay metallic. Its bands are r²SCAN's, or PBEsol's if that loop fails, lets a d count run away or loses a high spin. In our tests its gaps on r²SCAN's and PBEsol's bands differed by up to about 0.8 eV, either way. On r²SCAN's its γ was lower in 9 of 10 metals, typically by 15%, and so further below measurement in 8. On r²SCAN's bands over a third of the high-spin oxides of Mn, Fe and Co didn't settle, and so got no values. On PBEsol's, the fluoride MnF₂'s gap is 2 to 4 eV too narrow. Quantum ESPRESSO gives the bands and U. TRIQS gives the orbitals and lattice sums, and w2dynamics the Monte Carlo, which TRIQS repeats. Our own scripts run the loop, fit the self-energy, and derive gaps, masses and γ.", "caveats": ["A broad band may give none, though it holds many states. The gap is found from a self-energy that is continued from imaginary frequencies, so gaps that differ by under about 0.4 eV may differ only by noise.", "Hund's coupling, the double counting and the use of a U on anions were chosen here to suit measured gaps, masses and heat capacities, perhaps including this crystal's."]}, "structure": {"cell": {"a": 5.835, "b": 7.374, "c": 8.109, "alpha": 105.35, "beta": 94.36, "gamma": 112.66}, "sites": [["Ba", "1a", 0.0008, 0.0003, 0.0003], ["Pd", "1a", 0.2191, 0.9977, 0.4747], ["I", "1a", 0.3011, 0.6928, 0.6898], ["I", "1a", 0.3075, 0.6432, 0.1739], ["I", "1a", 0.6111, 0.3441, 0.848], ["I", "1a", 0.6823, 0.308, 0.3425], ["O", "1a", 0.0326, 0.3955, 0.0943], ["O", "1a", 0.0801, 0.7809, 0.5928], ["O", "1a", 0.111, 0.7894, 0.2356], ["O", "1a", 0.1692, 0.697, 0.8862], ["O", "1a", 0.2919, 0.2109, 0.7066], ["O", "1a", 0.3401, 0.2131, 0.3528], ["O", "1a", 0.424, 0.6436, 0.3865], ["O", "1a", 0.483, 0.3109, 0.0417], ["O", "1a", 0.5765, 0.9396, 0.774], ["O", "1a", 0.6306, 0.6018, 0.8781], ["O", "1a", 0.688, 0.0639, 0.2283], ["O", "1a", 0.8121, 0.3393, 0.5637]], "relaxed_in": "r²SCAN", "starting_structure": "a measured one from the Crystallography Open Database"}, "values": {"paramagnet's_state_by_DMFT_(insulator_semimetal_bad_metal_damped_metal_or_Fermi_liquid)": "insulator", "paramagnet's_gap_by_DMFT_in_eV": 2.5, "magnetic_ions'_share_of_the_states_at_the_poorer_edge_of_the_gap_by_DMFT_taken_as_0_if_there_is_no_gap_or_a_wide_band_sets_it_in_%": 0, "mass_enhancement_by_DMFT": null, "electronic_heat_capacity_coefficient_γ_by_DMFT_per_formula_unit_in_mJ/(mol_K²)": null, "paramagnet's_largest_lasting_local_moment_along_one_axis_by_DMFT_in_μB": 0.0, "largest_instantaneous_local_moment_along_one_axis_by_DMFT_in_μB": 0.75}, "notes_on_the_results": {"notes": ["DFT+DMFT of the paramagnet at 600 K, by w2dynamics and TRIQS on Quantum ESPRESSO's r²SCAN bands without spin (with a GGA's pseudopotentials). A fixed U, from linear response in other compounds, acts on the p shells: 3 eV on I and 8 eV on O. The d shells have U from linear response in PBEsol and J at 70% of the free atom's: 4.1 and 0.70 eV for Pd.", "The paramagnet is an insulator, with a gap of 2.5 eV, where the bands have a gap of 2.3 eV. In their nearest 0.5 eV, the main bodies of states are 86% Pd d on the filled side and 60% Pd d on the empty one.", "Pd's d shell holds 8.58 electrons with its share of the bonds (8.55 in the bands), and that number fluctuates by ±0.66. Electrons in each orbital, lowest level first (x and y lie about along the site's four shortest bonds): dxy 1.99; dyz 1.99; dxz 1.99; dz² 1.96; dx²−y² 0.65.", "Pd's moment is 0.75 μB at any instant, as a root mean square along one axis, and 0.02 μB of that lasts rather than being screened. Its d states peak at about −1.9 and +1.3 eV from the middle of the gap. Peaks that lie over 1 eV away are rough, and may merge. A broad band may give none, though it holds many states. The gap is found from a self-energy that is continued from imaginary frequencies, so gaps that differ by under about 0.4 eV may differ only by noise."]}, "run_times": {"this_calculation": ["Quantum ESPRESSO, DFPT@PBEsol linear-response Hubbard U with its ground state (18 atoms, 1 perturbed atom, coarse k- and q-meshes): 10 min on 16 vCPUs (AMD EPYC)."]}}